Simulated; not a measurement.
{"formula": "C18H11N3O2", "space_group": "P1", "property": "effective masses", "method": {"name": "r²SCAN+rVV10 without spin–orbit coupling or phonons, as the bare bands' conductivity masses, averaged over each edge's carriers at 300 K", "program": "The DFT code and BoltzTraP2 26.3.1"}, "notes": ["A carrier's mass is the harmonic mean over directions.", "The distance to the next band is the least at one k-point, among the states within 0.1 eV of the edge.", "Values are capped at 50 mₑ. A heavier mass is only rough, and the interpolation's noise can make it far too light.", "Coordinates of k are in the reciprocal axes of the conventional cell."], "caution": "Some of these results are doubtful; see the notes after them.", "values": {"electron_mass_mₑ": 2.8, "electron_masses_by_direction_mₑ": {"at 25° from [1−10]": 1.2, "at 6° from [110]": 4.0, "normal to the ab plane": "over 50"}, "electron_density_of_states_mass_mₑ": 3.2, "effective_density_of_conduction_states_at_300_K_per_cm3": 1.4e+20, "conduction_bottom_at": "zone-boundary point k = (0.5, 0, 0)", "distance_to_the_next_conduction_band_eV": 0.06, "hole_mass_mₑ": 4.2, "hole_masses_by_direction_mₑ": {"at 9° from [1−10]": 1.7, "at 10° from [110]": 8.9, "normal to the ab plane": 42}, "hole_density_of_states_mass_mₑ": 4.5, "effective_density_of_valence_states_at_300_K_per_cm3": 2.4e+20, "valence_top_at": "zone-boundary point k = (0.5, 0, 0.5)", "distance_to_the_next_valence_band_eV": 0.03}, "structure": {"cell": {"a": 6.067, "b": 8.456, "c": 14.005, "alpha": 85.55, "beta": 83.75, "gamma": 75.73}, "sites": [["C", "1a", 0, 0, 0], ["C", "1a", 0.0015, 0.7629, 0.8147], ["C", "1a", 0.0182, 0.511, 0.6167], ["C", "1a", 0.0345, 0.3615, 0.2378], ["C", "1a", 0.0556, 0.5099, 0.2845], ["C", "1a", 0.0915, 0.5974, 0.5383], ["C", "1a", 0.1241, 0.946, 0.6521], ["C", "1a", 0.161, 0.3978, 0.6781], ["C", "1a", 0.1742, 0.3374, 0.0717], ["C", "1a", 0.2023, 0.0619, 0.2537], ["C", "1a", 0.2247, 0.7308, 0.7717], ["C", "1a", 0.2588, 0.2195, 0.2264], ["C", "1a", 0.2886, 0.8217, 0.6913], ["C", "1a", 0.3243, 0.5949, 0.5044], ["C", "1a", 0.3403, 0.2313, 0.1179], ["C", "1a", 0.375, 0.3091, 0.6503], ["C", "1a", 0.4353, 0.233, 0.2863], ["C", "1a", 0.4717, 0.3022, 0.5465], ["C", "1a", 0.5062, 0.4673, 0.5117], ["C", "1a", 0.5315, 0.2007, 0.7088], ["C", "1a", 0.5628, 0.1458, 0.0772], ["C", "1a", 0.6127, 0.601, 0.1797], ["C", "1a", 0.6489, 0.0142, 0.5075], ["C", "1a", 0.6519, 0.652, 0.2653], ["C", "1a", 0.6539, 0.2058, 0.9887], ["C", "1a", 0.6929, 0.157, 0.5485], ["C", "1a", 0.696, 0.0082, 0.1242], ["C", "1a", 0.7184, 0.114, 0.6572], ["C", "1a", 0.7835, 0.5145, 0.112], ["C", "1a", 0.8403, 0.8902, 0.777], ["C", "1a", 0.8708, 0.6345, 0.3001], ["C", "1a", 0.8716, 0.1354, 0.9509], ["C", "1a", 0.8928, 0.1949, 0.4927], ["C", "1a", 0.8977, 0.9838, 0.6947], ["C", "1a", 0.9126, 0.9329, 0.0851], ["C", "1a", 0.9848, 0.4131, 0.1353], ["H", "1a", 0.094, 0.3827, 0.7526], ["H", "1a", 0.1739, 0.0147, 0.5885], ["H", "1a", 0.1837, 0.3623, -0.0053], ["H", "1a", 0.2184, 0.5153, 0.3078], ["H", "1a", 0.3534, 0.2704, 0.5021], ["H", "1a", 0.3556, 0.7084, 0.4707], ["H", "1a", 0.463, 0.7928, 0.6589], ["H", "1a", 0.4423, 0.6462, 0.1564], ["H", "1a", 0.5014, 0.1881, 0.7864], ["H", "1a", 0.508, 0.7315, 0.3044], ["H", "1a", 0.5553, 0.3125, 0.9516], ["H", "1a", 0.6311, 0.9573, 0.1916], ["H", "1a", 0.677, 0.4826, 0.489], ["H", "1a", 0.6662, 0.9149, 0.81], ["H", "1a", 0.7507, 0.5321, 0.0367], ["H", "1a", 0.8373, 0.5434, 0.6406], ["H", "1a", 0.8878, 0.7336, 0.3413], ["H", "1a", 0.8972, 0.3139, 0.2771], ["H", "1a", 0.9446, 0.1835, 0.8844], ["H", "1a", 0.9562, 0.6883, 0.8764], ["H", "1a", 0.9616, 0.6907, 0.5051], ["H", "1a", 1.0143, 0.8267, 0.1214], ["O", "1a", 0.317, 0.0099, 0.8961], ["O", "1a", 0.3229, 0.5007, 0.8711], ["O", "1a", 0.3342, 0.7974, 0.9947], ["O", "1a", 0.5953, 0.5815, 0.7835], ["N", "1a", 0.0503, 0.2223, 0.4472], ["N", "1a", 0.1558, 0.9387, 0.2748], ["N", "1a", 0.2321, 0.9309, 0.9615], ["N", "1a", 0.3926, 0.5961, 0.8113], ["N", "1a", 0.5777, 0.2415, 0.3323], ["N", "1a", 0.6066, 0.9011, 0.4798]], "relaxed_in": "r²SCAN+rVV10", "starting_structure": "a measured one from the Crystallography Open Database"}, "ground_state": {"method": "r²SCAN+rVV10", "program": "dft", "energy_above_hull_meV_per_atom": 413, "magnetic_order": "none"}, "notes_on_the_results": {"notes": ["The conduction band comes within 0.02 eV of its bottom at the zone-boundary point k = (0.5, 0, 0.5) too.", "Electrons, whose edge lies at the zone-boundary point k = (0.5, 0, 0): 1.21 mₑ at 25° from [1−10], 4.02 at 6° from [110] and 390 normal to the ab plane, with a harmonic mean of 2.78. Their band comes within 0.02 eV of that edge at the zone-boundary point k = (0.5, 0, 0.5), where the gap counts as direct. Their density-of-states mass, with all bands and valleys, is 3.21 mₑ. At the edge's own wavevector, the next band lies 0.17 eV higher. Among the states within 0.1 eV of the edge, that vertical distance falls to about 0.06 eV.", "The remaining notes are on the crystal's structure and ground state.", "In our tests on crystals of molecules, so narrow a gap in r²SCAN+rVV10 was typically 25 to 40% narrower than HSE06's, which may itself be too narrow."], "on_the_method": {"known_error": "We have no test on crystals of molecules or on bands as narrow as its holes', whose masses depend strongly on the functional, and whose real carriers often hop as small polarons."}}, "run_times": {"this_property": ["r²SCAN+rVV10 single point with band energies, 5 runs (68 atoms, 16 k-points): from 54 s (bands at 50 k-points) to 3.2 min (bands at 320 k-points) on 16 vCPUs, summing to 11 min.", "BoltzTraP2, band interpolation and Boltzmann transport (68 atoms, 4 bands, 519 irreducible k-points): 3 s on 4 vCPUs (AMD EPYC).", "Together these used 2.8 vCPU-hours."]}}